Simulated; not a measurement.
{"formula": "Tl2CdSnSe4", "space_group": "I-42m", "property": "the gap and the moments in a hybrid functional", "method": {"name": "a hybrid functional, starting from the crystal as relaxed in r²SCAN+rVV10", "program": "dft", "settings": {"hybrid": "B3LYP"}, "run_in": "B3LYP", "as_run": ["The DFT code calculated the crystal as relaxed in r²SCAN+rVV10, with no atom moved, in B3LYP, which has 20% exact exchange at every range, with parameters fitted to molecules."], "in_general": "Bands and any moments are made self-consistent in the hybrid from the ground state's magnetic order, with atoms held and without spin–orbit coupling. The less a crystal screens, the more exact exchange it needs. In our tests against 125 nonmagnetic solids' measured gaps, HSE06 was mostly nearer where PBE0 gave under 5 eV, which averaged 0.5 too wide. PBE0 was nearer above. Beyond 6.5 eV both fell short. The DFT code gives the levels and the moments, and our own scripts find the band edges among them.", "caveats": ["Spin–orbit coupling, which is left out, may narrow this gap. In our tests on 202 insulators with thallium, pooled over methods from PBE and r²SCAN to hybrids and G₀W₀, it took 0.15 eV off the gap in the median, and up to 1.0."]}, "notes": ["The DFT code calculated the crystal as relaxed in r²SCAN+rVV10, with no atom moved, in B3LYP, which has 20% exact exchange at every range, with parameters fitted to molecules."], "structure": {"cell": {"a": 8.045, "c": 6.885}, "sites": [["Tl", "4c", 0, 0.5, 0], ["Cd", "2a", 0, 0, 0], ["Sn", "2b", 0, 0, 0.5], ["Se", "8i", 0.1739, 0.1739, 0.2655]], "relaxed_in": "r²SCAN+rVV10", "starting_structure": "a calculated one, made by putting other elements into a structure from the Materials Project or the Crystallography Open Database and relaxing it with the learned potential PET-OMat"}, "values": {"band_gap_by_B3LYP_in_eV": 1.6}, "notes_on_the_results": {"notes": ["Band gap (B3LYP): 1.60 eV, direct, at the zone-boundary point k = (1, 0, 0). Spin–orbit coupling, which is left out, may narrow this gap. In our tests on 202 insulators with thallium, pooled over methods from PBE and r²SCAN to hybrids and G₀W₀, it took 0.15 eV off the gap in the median, and up to 1.0. r²SCAN+rVV10's own gap is 0.92 eV, and direct. Here k is in the reciprocal axes of the conventional cell."]}, "run_times": {"this_calculation": ["B3LYP single point (8 atoms, 4×4×4 k-mesh): 27 s on 16 vCPUs (AMD EPYC).", "B3LYP single point with band energies (8 atoms, 4×4×4 k-mesh, bands at 2 k-points): 64 s on 16 vCPUs (Intel Xeon).", "Together these used 24 vCPU-minutes."]}}